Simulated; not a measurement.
{"formula": "Cs2NaCoF6", "space_group": "C2/m", "property": "surface energy and band edges", "of": {"face": "(2 0 -1)", "terminations": ["Cs, with F (out of 3 F) at 0.27 Å and NaF2 at 1.48 Å beneath it as cut", "Cs, with F at 0.12 Å, 2 F (out of 3 F) at 0.57 Å and Co at 1.52 Å beneath it as cut"]}, "method": {"name": "r²SCAN+U (U = 2.3 eV on Co) on a slab", "program": "dft"}, "notes": ["The cut isn't flat, but goes round some atoms.", "The cut breaks 28.2 Cs–F (3.10 to 3.28 Å) and 4.7 Na–F (2.25 to 2.26 Å) bonds per nm², for the two new faces together.", "The slab's two sides differ, so its energy and stress are their means, and any pair of numbers is in the order of the terminations.", "With a U, the d or f electrons at a face may have several states, and no other was sought.", "The slab is bare and stoichiometric. A learned potential (PET-OMat) chose its cut.", "The remaining notes are on the crystal's structure and ground state.", "In our tests on five chlorides and bromides, the gap in r²SCAN with a U was up to 1.5 eV too narrow. We have tested no fluoride, whose gap may be several eV too narrow.", "r²SCAN+U can choose the wrong magnetic order, or give one to a crystal that really has none.", "With a U, an order of the d orbitals can distort a crystal far more than it really does."], "caution": "Some of these results are doubtful; see the notes after them.", "structure": {"cell": {"a": 10.819, "b": 6.239, "c": 10.679, "beta": 109.71}, "sites": [["Cs", "4i", 0.1302, 0, 0.3828], ["Cs", "4i", 0.2811, 0, 0.848], ["Na", "4i", 0.4056, 0, 0.2111], ["Co", "2a", 0, 0, 0], ["Co", "2d", 0, 0.5, 0.5], ["F", "4i", 0.1864, 0, 0.1093], ["F", "4i", 0.3947, 0, 0.6166], ["F", "8j", 0.0361, 0.2223, 0.8929], ["F", "8j", 0.1066, 0.2843, 0.6132]], "relaxed_in": "r²SCAN+U (U = 2.3 eV on Co)", "starting_structure": "a calculated one from the Materials Project", "slab": {"atoms": 60, "thickness_A": 16.0, "surface_cell": {"a": 6.24, "b": 10.68, "gamma": 107.0}}}, "values": {"mean_surface_energy_J_per_m2": null, "ionisation_energy_eV": null, "electron_affinity_eV": null}, "ground_state": {"method": "r²SCAN+U", "program": "dft", "energy_above_hull_meV_per_atom": 0, "magnetic_order": "ferromagnetic", "kind_of_order_is_decided_in_this_method": false}, "notes_on_the_results": {"notes": ["As cut, the slab has an electric field inside, from a polar cut or from charge that passes between its sides, and it wasn't relaxed. Another termination of this face needn't have one. Such a field tilts a slab's levels, and makes its energy depend on its thickness. So its figures are unreliable, and none is given as a value.", "The remaining notes are on the crystal's structure and ground state.", "The crystal's structure is within 0.1 Å of space group R-3m.", "The crystal's relaxation began in space group R-3m with 20 atoms in the primitive cell, and didn't keep that symmetry.", "The magnetic order is undecided, since the lowest states are too close to rank with confidence."], "on_the_method": {"known_error": "None applies, since it gives no value."}}, "run_times": {"this_property": ["The learned potential PET-OMat, first guess at the structure, which DFT may not use (20 atoms): 13 s on 4 vCPUs (AMD EPYC).", "The learned potential PET-OMat, screening and relaxations of candidate slabs, 5 runs: from 68 s (at most 96 atoms, 1 face) to 5.2 min (at most 200 atoms, 3 faces) on 16 vCPUs, summing to 16 min.", "r²SCAN+U relaxation in a fixed cell, 9 runs (spin-polarised): from 15 s (20 atoms, 40 k-points, 5 steps) to 30 min (120 atoms, 6 k-points, cell with vacuum, 6 steps) on 16 vCPUs, summing to 63 min.", "r²SCAN+U single point, 15 runs (spin-polarised): from 6 s (20 atoms, 40 k-points) to 8.6 min (120 atoms, 8 k-points, cell with vacuum) on 16 vCPUs, summing to 28 min.", "r²SCAN+U single point (60 atoms, 81 k-points, spin-polarised, cell with vacuum): 24 min on 32 vCPUs (Intel Xeon).", "r²SCAN+U single point with band energies, 3 runs (8 k-points, bands at 17 k-points, spin-polarised, cell with vacuum): from 3.7 min (80 atoms) to 12 min (120 atoms) on 16 vCPUs, summing to 21 min.", "r²SCAN+U single point with band energies (20 atoms, 24 k-points, bands at 1 k-point, spin-polarised): 16 s on 4 vCPUs (Intel Xeon).", "HSE06 single point with band energies (20 atoms, 24 k-points, bands at 2 k-points, spin-polarised): 40 s on 16 vCPUs (AMD EPYC).", "HSE06 single point, unfinished, 2 runs (60 atoms, 4 k-points, spin-polarised, cell with vacuum): 10 to 20 h each on 16 vCPUs.", "HSE06 single point, with its SCF unconverged (60 atoms, 4 k-points, spin-polarised, cell with vacuum): 31 min on 16 vCPUs (Intel Xeon).", "Together these used 535 vCPU-hours.", "These runs were for 4 cuts of its faces together."]}}